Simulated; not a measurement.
{"formula": "La2AuO4", "space_group": "Cmce", "property": "optical response and colour of a metal", "method": {"name": "r²SCAN", "program": "dft", "known_error": "In our tests on 21 metals, its reflectance near 633 nm missed the measured one by 4 percentage points in the median, but by 19 to 28 in copper, TiN and AuAl₂, and in an earlier test by 38 in VN."}, "notes": ["The spectrum is that of independent particles, without local fields or spin–orbit coupling. The free electrons' damping isn't calculated, but taken as 0.1 eV. The transitions between bands are smeared by 0.1 eV, and their lifetimes, which would smooth peaks and dips, are left out.", "A reflectance is a flat surface's at normal incidence, and the colour is that of its mirror reflection in daylight. They and ε are means over polarisations. The film is free-standing and has that mean ε, and the sunlight is AM1.5G. The sphere is far smaller than the wavelength, and a value for a range is a mean over photon energy.", "r²SCAN misplaces the f levels of La, so the transitions from or to them are unreliable.", "The lowest plasmon is taken as the first energy at which ε₁ rises through zero with an ε₂ under 2, or under 5 if that zero is sharp. The strongest peak of energy loss can lie far higher."], "values": {"unscreened_plasma_energy_of_free_electrons_eV": 3.2, "least_unscreened_plasma_energy_over_polarisations_eV": 0.04, "polarisation_of_plasmon_and_onset": "along c", "lowest_plasmon_eV": 1.49, "interband_onset_eV": 1.77, "width_of_clear_window_above_plasmon_eV": 0.28, "reflectance_percent": {"450 nm": 15, "550 nm": 13, "633 nm": 16, "650 nm": 16}, "permittivity_at_633_nm": {"ε1": 3.8, "ε2": 2.1}, "interband_ε2": {"0.5 eV": 0.04, "0.75 eV": 0.05, "1 eV": 0.04, "1.25 eV": 0.04, "1.5 eV": 0.05, "2 eV": 2.0, "3 eV": 1.9, "5 eV": 2.3}, "colour_CIELAB": {"L*": 44, "a*": 5, "b*": -2, "C*": 6}, "sunlight_absorbed_by_an_opaque_piece_percent": 70, "daylight_through_a_10_nm_film_percent": 82, "width_of_hyperbolic_range_eV": 1.14, "absorption_of_a_small_sphere_in_water_um2_per_um3": {"400 to 700 nm": 6.9, "700 to 1350 nm": 18}, "mean_interband_ε2_from_800_to_2500_nm": 0.04}, "structure": {"cell": {"a": 12.644, "b": 5.9, "c": 5.897}, "sites": [["La", "8d", 0.3454, 0, 0], ["Au", "4a", 0, 0, 0], ["O", "8e", 0.25, 0.2412, 0.25], ["O", "8f", 0, 0.203, 0.7032]], "relaxed_in": "r²SCAN", "starting_structure": "a calculated one from the Alexandria database"}, "ground_state": {"method": "r²SCAN", "program": "dft", "energy_above_hull_meV_per_atom": 81, "magnetic_order": "none"}, "notes_on_the_results": {"notes": ["The free electrons' plasma energy is 3.20 eV (0.0 along a, 3.9 along b and 3.9 along c). The plasmon is given for light polarised along c, where the crystal conducts best. With the transitions between bands, the lowest plasmon lies at 1.49 eV, where that polarisation's ε₁ rises through zero and ε₂, with the free electrons' part, is 0.53. By axis, the lowest plasmons are: none under 8 eV along a, 1.49 eV along b and 1.49 eV along c.", "Up to 8 eV, the mean ε₂ of the transitions between bands has local peaks of 1.9 at 2.0 eV, 2.6 at 3.2 eV and 5.4 at 6.1 eV. For light polarised along c, the ε₂ of the transitions between bands first reaches 1 at 1.77 eV. It stays under 1 from the plasmon up to 1.77 eV, which is a clear window of 0.28 eV.", "At 633 nm, depending on the polarisation, it reflects 14% along a, 17% along b and 17% along c, a contrast of 2 points by the unrounded values.", "Between 0.5 and 5 eV, a small sphere of it in water absorbs with its most prominent peak at 1.24 eV, where its cross-section for each volume is 104 μm² per μm³ and ε is −3.5 + 0.86i for the polarisation that absorbs most. The sphere's plasmon needs ε₁ near −3.5 and a small ε₂.", "From 0.3 eV, the lowest energy that is looked at, to 1.44 eV the crystal is hyperbolic: ε₁ is negative for one polarisation and positive for another, and in both larger in size than ε₂. The loss matters least at 0.88 eV, where ε is 4.7 + 0.00i along a, −14 + 2.3i along b and −13 + 2.3i along c. Its upper end is set by the negative ε₁, and just beyond it ε is −0.50 + 0.56i along b."]}, "run_times": {"this_property": ["r²SCAN single point with independent-particle optics (14 atoms, 288 k-points, 144-point k-mesh for the optics, 181 bands, k·p interpolation between the k-points): 3.0 min on 4 vCPUs (AMD EPYC)."]}}